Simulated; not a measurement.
{"formula": "Ti2PS2", "space_group": "R-3m", "property": "Bader charges", "method": {"name": "r²SCAN+rVV10, with Bader's analysis of the density", "program": "our DFT code", "known_error": "In our tests on over 100 crystals, our DFT code's and VASP's mean charges of an element differed by 0.01 e in the median, and by about 0.3 e at most, in perchlorates, where our DFT code's match a calculation with all the electrons."}, "notes": ["A Bader charge is not an oxidation state: in a salt it's usually smaller, and in an alloy it also counts how the atoms share the space.", "Our own script averages the atoms' charges, and gives any maximum of the density on a bond between two like atoms of a non-metal or metalloid to those atoms.", "Electrons between the atoms, as in an electride, count as an atom's unless the density has a maximum there."], "values": {"mean_charges_e": {"Ti": 1.69, "P": -1.52, "S": -0.93}, "mean_basin_volumes_Å3": {"Ti": 9.1, "P": 20.9, "S": 24.8}}, "structure": {"cell": {"a": 3.444, "c": 25.898}, "sites": [["Ti", "6c", 0, 0, 0.3905], ["P", "3a", 0, 0, 0], ["S", "6c", 0, 0, 0.2227]], "relaxed_in": "r²SCAN+rVV10", "starting_structure": "a calculated one from the Alexandria database"}, "ground_state": {"method": "r²SCAN+rVV10", "program": "our DFT code", "energy_above_hull_meV_per_atom": 73, "magnetic_order": "none"}, "run_times": {"this_property": ["Our DFT code, r²SCAN+rVV10 single point with Bader charges (5 atoms, 1,058 k-points): 14 s on 4 vCPUs (Intel Xeon)."]}}